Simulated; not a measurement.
{"formula": "Mn7Sn(PO4)12", "space_group": "P1", "property": "orbital make-up of the electronic states", "method": {"name": "r²SCAN+U (U = 1.7 eV on Mn), with Löwdin's projections of the states", "program": "our DFT code", "known_error": "In our tests on eleven compounds of Cr to Ni, VASP's U, which acts on other orbitals than our DFT code's, gave the d states 1 to 9 points more of the valence edge, in one made the lowest empty state another band's, and moved the d states' centre up by up to 0.4 eV and the anion's p down by up to 0.6 in the five where those were compared, while another choice of orbitals often changes a share by 10 to 60% of itself."}, "notes": ["Our DFT code projects the states on free atoms' orbitals, made orthogonal by Löwdin's method, and our own script averages over energy, so counts and shares are approximate.", "A shell's centre is the mean energy of the middle 80% of its filled states, over all its element's atoms, and its marks are the means around their 10% and 90% points. Its count includes its share of the bonds, so a formally empty shell has one too.", "What a shell has below the lowest energy that is counted, as in the 2s bands of N, O and F, is left out, so its count can be short.", "Energies are from the Fermi level, and states are counted down to −12 eV, or −17 for Sn 5s. A shell may have gaps between its marks, so its centre is a mean and needn't be a level. Weight in a distant band can pull a mark far out, and the centre too.", "The U lowers the filled states of the shell that it acts on and raises the empty ones, so these figures depend on its size.", "Densities of states are of both spins, and are converged to about 5%, except beside narrow peaks and in dips. Those at the Fermi level are averaged over about 0.1 eV, so beside a steep edge they take in its tail.", "The rest of the states lies in shells that aren't named, such as most elements' outer s, or in no orbital, as between the atoms. Most metals' empty p shells aren't projected on, so their neighbours' counts and shares take in part of that weight.", "These states are calculated without spin–orbit coupling, which would split Sn 5p.", "The remaining notes are on the crystal's structure and ground state.", "r²SCAN+U can choose the wrong magnetic order, or give one to a crystal that really has none."], "caution": "The crystal's structure or ground state is in some doubt; see the notes after the results.", "values": {"filled_shells": {"Mn 3d": {"electrons_per_atom": 4.7, "centre_eV": -4.27, "lower_mark_eV": -6.7, "upper_mark_eV": -1.3}, "Sn 5s": {"electrons_per_atom": 0.6, "centre_eV": -8.47, "lower_mark_eV": -9.5, "upper_mark_eV": -4.3}, "Sn 5p": {"electrons_per_atom": 0.9, "centre_eV": -5.83, "lower_mark_eV": -8.4, "upper_mark_eV": -2.4}, "P 3p": {"electrons_per_atom": 1.0, "centre_eV": -5.14, "lower_mark_eV": -6.7, "upper_mark_eV": -2.2}, "O 2p": {"electrons_per_atom": 4.9, "centre_eV": -2.95, "lower_mark_eV": -6.8, "upper_mark_eV": -0.5}}, "states_at_the_fermi_level_per_eV_per_atom": 0.3, "mean_states_per_eV_per_atom_in_ranges_from_the_fermi_level": {"−1.5 to 0 eV": 0.74, "−0.3 to 0 eV": 0.62, "0 to 0.3 eV": 0.2, "0 to 1.5 eV": 0.039}, "shares_at_the_fermi_level_percent": {"O 2p": 94, "Mn 3d": 5, "the rest": 1}, "states_at_the_fermi_level_per_eV_per_atom_of_its_element": {"Mn 3d": 0.13, "Sn 5s": 0.003, "Sn 5p": 0.005, "P 3p": 0.003, "O 2p": 0.4}}, "structure": {"cell": {"a": 8.125, "b": 8.394, "c": 11.494, "alpha": 89.69, "beta": 88.9, "gamma": 90.14}, "sites": [["Mn", "1a", 0, 0, 0], ["Mn", "1a", 0.0031, 0.4996, 0.7359], ["Mn", "1a", 0.4957, 0.5041, 0.9978], ["Mn", "1a", 0.4979, 0.9449, 0.2305], ["Mn", "1a", 0.501, 0.4427, 0.5006], ["Mn", "1a", 0.5044, 1.0001, 0.7328], ["Mn", "1a", 0.9988, 0.9413, 0.5015], ["Sn", "1a", 0.0001, 0.4434, 0.2406], ["P", "1a", 0.1369, 0.8561, 0.7634], ["P", "1a", 0.1489, 0.5937, 0.4778], ["P", "1a", 0.2183, 0.7283, 0.1049], ["P", "1a", 0.2922, 0.2194, 0.1249], ["P", "1a", 0.3567, 0.3522, 0.7658], ["P", "1a", 0.3587, 0.087, 0.471], ["P", "1a", 0.6295, 0.5886, 0.2602], ["P", "1a", 0.6459, 0.852, 0.9686], ["P", "1a", 0.7169, 0.7197, 0.6084], ["P", "1a", 0.7887, 0.2238, 0.6234], ["P", "1a", 0.8568, 0.3539, 0.9699], ["P", "1a", 0.8571, 0.0778, 0.2683], ["O", "1a", 0.0185, 0.5063, 0.4085], ["O", "1a", 0.031, 0.912, 0.6625], ["O", "1a", 0.0621, 0.7998, 0.0548], ["O", "1a", 0.0828, 0.6905, 0.8051], ["O", "1a", 0.1201, 0.9737, 0.8633], ["O", "1a", 0.1282, 0.5555, 0.6066], ["O", "1a", 0.1426, 0.7762, 0.4631], ["O", "1a", 0.1739, 0.6057, 0.1979], ["O", "1a", 0.1762, 0.093, 0.509], ["O", "1a", 0.1795, 0.393, 0.803], ["O", "1a", 0.1895, 0.2808, 0.2271], ["O", "1a", 0.199, 0.094, 0.0522], ["O", "1a", 0.3052, 0.8648, 0.169], ["O", "1a", 0.32, 0.5423, 0.435], ["O", "1a", 0.3246, 0.6589, 0.0052], ["O", "1a", 0.3216, 0.8542, 0.7253], ["O", "1a", 0.3336, 0.349, 0.0346], ["O", "1a", 0.3742, 0.1711, 0.7849], ["O", "1a", 0.3738, 0.9786, 0.3659], ["O", "1a", 0.3898, 0.3908, 0.6384], ["O", "1a", 0.4219, 0.2519, 0.4355], ["O", "1a", 0.4511, 0.1444, 0.1681], ["O", "1a", 0.4638, 0.0258, 0.5723], ["O", "1a", 0.476, 0.4509, 0.8396], ["O", "1a", 0.5251, 0.5268, 0.1591], ["O", "1a", 0.5261, 0.9467, 0.8925], ["O", "1a", 0.5652, 0.6417, 0.5563], ["O", "1a", 0.5539, 0.747, 0.2979], ["O", "1a", 0.6181, 0.4716, 0.3618], ["O", "1a", 0.6145, 0.8886, 0.0963], ["O", "1a", 0.6366, 0.6699, 0.9513], ["O", "1a", 0.6586, 0.8407, 0.6997], ["O", "1a", 0.6731, 0.352, 0.0089], ["O", "1a", 0.6807, 0.0265, 0.3024], ["O", "1a", 0.6847, 0.1442, 0.7222], ["O", "1a", 0.6903, 0.3468, 0.5567], ["O", "1a", 0.8104, 0.6032, 0.2233], ["O", "1a", 0.8197, 0.5978, 0.6722], ["O", "1a", 0.8178, 0.7976, 0.5076], ["O", "1a", 0.8228, 0.8972, 0.9326], ["O", "1a", 0.8417, 0.0995, 0.5328], ["O", "1a", 0.8642, 0.2557, 0.2959], ["O", "1a", 0.8718, 0.4664, 0.866], ["O", "1a", 0.8936, 0.0505, 0.1399], ["O", "1a", 0.9111, 0.1871, 0.9328], ["O", "1a", 0.9412, 0.3007, 0.6742], ["O", "1a", 0.9643, 0.4108, 0.0683], ["O", "1a", 0.9774, 0.9789, 0.3412]], "relaxed_in": "r²SCAN+U (U = 1.7 eV on Mn)", "starting_structure": "a calculated one from the Alexandria database"}, "ground_state": {"method": "r²SCAN+U", "program": "our DFT code", "energy_above_hull_meV_per_atom": 87, "magnetic_order": "ferrimagnetic", "kind_of_order_is_decided_in_this_method": false}, "notes_on_the_results": {"notes": ["Within 1.5 eV of the Fermi level the density of states, per eV and atom and averaged over about 0.1 eV, is highest (1.04) at −0.35 eV. It stays above half of that from −1.08 to −0.12 eV. Within 1.5 eV of the Fermi level it is lowest (0.000) at +1.05 eV.", "The remaining notes are on the crystal's structure and ground state.", "The magnetic order is undecided, since the lowest states are too close to rank with confidence.", "The electrons with a U may settle in several states, and this is the lowest that a search found in this cell.", "The ground state's Fermi level lies about 0.2 eV below a gap of about 1.7 eV, with 4 holes between them for every 68 atoms.", "The crystal comes out as a metal with its U, which suits insulators: a U favours moments, and an order of charges or orbitals that would open a gap can be missed."]}, "run_times": {"this_property": ["Our DFT code, r²SCAN+U single point with density of states (68 atoms, 75 k-points, 384-point k-mesh for the density of states, spin-polarised): 1.7 h on 16 vCPUs (Intel Xeon)."]}}